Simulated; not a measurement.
{"formula": "RbNaSeO4", "space_group": "P6_3", "property": "relaxed structure and formation energy", "method": {"name": "r²SCAN", "program": "dft", "known_error": "On oxides and halides in our tests, it missed measured formation enthalpies by 0.07 eV per atom and volumes by 1% on average. Its competing phases and elements may have used any of our builds. Put on one zero, their energies agreed within 0.13 meV per atom in nine of ten, but about one magnetic run in fifty ended in another state."}, "notes": ["A learned potential took the relaxation's first steps, and DFT finished it. No distortion of lower symmetry was looked for, except any that an order of spins or orbitals brings, so the crystal may be unstable against one.", "The hull is built from a list of measured and predicted phases of these elements, in the same method. Most of those were relaxed by a learned potential and then loosely by DFT, which in a few left the potential's cell as it was.", "A label such as O1 counts that element's sites, in the structure's order.", "The formation energy is relative to bcc Rb, bcc Na, trigonal Se and O₂ molecules.", "Our list of phases has no other structure of this formula, so none was compared.", "The gap in r²SCAN is typically 20 to 30% too narrow, by our tests."], "structure": {"cell": {"a": 5.657, "c": 9.522}, "sites": [["Rb", "2a", 0, 0, 0], ["Na", "2b", "1/3", "2/3", 0.201], ["Se", "2b", "1/3", "2/3", 0.7982], ["O", "2b", "1/3", "2/3", 0.9708], ["O", "6c", 0.081, 0.709, 0.7429]], "relaxed_in": "r²SCAN", "before_relaxation": {"source": "a calculated one, made by putting other elements into a structure from the Materials Project or the Crystallography Open Database and relaxing it with the learned potential PET-OMat", "space_group": "P6_3", "cell": {"a": 5.765, "c": 9.721}, "sites": [["Rb", "2a", 0, 0, 0], ["Na", "2b", "1/3", "2/3", 0.1995], ["Se", "2b", "1/3", "2/3", 0.7978], ["O", "2b", "1/3", "2/3", 0.9698], ["O", "6c", 0.0788, 0.705, 0.7427]]}}, "values": {"formation_energy_eV_per_atom": -1.492, "energy_above_hull_meV_per_atom": 27, "cohesive_energy_eV_per_atom": 3.74, "band_gap_eV": 4.55, "gap_is_direct": false, "least_direct_gap_eV": 4.62, "density_g_per_cm3": 3.16, "volume_Å3_per_atom": 18.85, "magnetic_order": "none", "dimensions_of_bonding": 3, "is_polar": true, "nearest_neighbours_Å": {"Se–O": 1.64, "Na–O": 2.19, "Rb–O": 3.0}, "neighbours": {"Rb": "9 O (3 at 3.00, 3 at 3.11 and 3 at 3.28 Å)", "Na": "4 O (1 at 2.19 and 3 at 2.28 Å) [NaO₄, with angles of 100 and 117°]", "Se": "4 O (1 at 1.64 and 3 at 1.65 Å) [SeO₄ tetrahedron]", "O1": "1 Se at 1.64 Å, 1 Na at 2.19 Å and 3 Rb at 3.28 Å", "O2": "1 Se at 1.65 Å, 1 Na at 2.28 Å and 2 Rb at 3.00 and 3.11 Å"}, "shortest_distances_of_other_pairs_Å": {"Rb–Na": 3.79}, "lowest_mixture_of_other_formulas": [{"formula": "Na2SeO4", "space_group": "Fddd", "share_of_atoms": 0.5, "formation_energy_eV_per_atom": -1.49, "structure_is_from": "the Materials Project"}, {"formula": "Rb2SeO4", "space_group": "Pnma", "share_of_atoms": 0.5, "formation_energy_eV_per_atom": -1.547, "structure_is_from": "the Materials Project"}], "energy_above_that_mixture_meV_per_atom": 27}, "notes_on_the_results": {"notes": ["Through its 4 O, Na shares corners with 4 Se. Through its 4 O, Se shares corners with 4 Na. That count leaves out Rb.", "No moments survive from a start with parallel spins.", "The band gap is indirect, from A to Γ. The least direct gap lies at a point near k = (0, 0, 0.04). Here k is in the reciprocal axes of the conventional cell."]}, "run_times": {"relaxation_and_ground_state": ["The learned potential PET-MAD, first guess at the structure, which DFT may not use (14 atoms): 16 s on 4 vCPUs (AMD EPYC).", "r²SCAN single point, 2 runs (14 atoms): 14 s (48 k-points, spin-polarised) and 21 s (196 k-points) on 4 vCPUs (Intel Xeon).", "r²SCAN relaxation (14 atoms, 48 k-points, 5 steps): 27 s on 4 vCPUs (Intel Xeon).", "r²SCAN single point with band energies (14 atoms, 48 k-points, bands at 60 k-points): 10 s on 16 vCPUs (Intel Xeon).", "r²SCAN single point with band energies, 2 runs (14 atoms, 48 k-points): 14 s (bands at 20 k-points) and 30 s (bands at 12 k-points) on 4 vCPUs (Intel Xeon).", "Together these used 11 vCPU-minutes."]}}